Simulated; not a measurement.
{"formula": "HfNbAs", "space_group": "Pnma", "property": "plasma frequency and Fermi velocity", "method": {"name": "r²SCAN", "program": "The DFT code and BoltzTraP2 26.3.1", "known_error": "In our tests on 28 metals, its plasma frequencies missed the measured ones by 13% in the median and were mostly too high, most of all in the magnets Fe and FeSn, at 1.7 and 2.6 times the measured."}, "notes": ["BoltzTraP2 interpolated the bands from 1092 irreducible k-points. The sums over the Fermi surface are at 300 K, without spin–orbit coupling. The plasma frequency is Drude's, unscreened. All electrons are taken to have one mean free path λ, which isn't calculated. Correlations that make electrons heavier are left out."], "values": {"plasma_frequency_eV": 3.27, "rms_fermi_velocity_1e5_m_per_s": 3.91, "resistivity_times_mean_free_path_1e-16_ohm_m2": 19.8, "lowest_plasma_frequency_eV": 2.78, "highest_plasma_frequency_eV": 3.55, "resistivity_times_mean_free_path_along_best_axis_1e-16_ohm_m2": 17.0, "resistivity_times_mean_free_path_along_worst_axis_1e-16_ohm_m2": 25.7}, "structure": {"cell": {"a": 7.017, "b": 3.595, "c": 8.523}, "sites": [["Hf", "4c", 0.0411, 0.25, 0.1654], ["Nb", "4c", 0.1371, 0.25, 0.5601], ["As", "4c", 0.2561, 0.25, 0.8561]], "relaxed_in": "r²SCAN", "starting_structure": "a calculated one, made by putting other elements into a structure from the Materials Project or the Crystallography Open Database and relaxing it with the learned potential PET-OMat"}, "ground_state": {"method": "r²SCAN", "program": "dft", "energy_above_hull_meV_per_atom": 0, "magnetic_order": "none"}, "notes_on_the_results": {"notes": ["The plasma frequency is 3.55 eV along a, 3.43 along c and 2.78 along b, with a root mean square of 3.27. On their own k-mesh, these sums have 0.48 states per eV and atom at the Fermi level.", "The resistivity times λ is 17.0 × 10⁻¹⁶ Ω m² along a, 18.6 along c and 25.7 along b, with a harmonic mean of 19.8."]}, "run_times": {"this_property": ["r²SCAN single point with band energies, 7 runs (12 atoms, 216 k-points): from 11 s (bands at 75 k-points) to 44 s (bands at 1,092 k-points) on 16 vCPUs (AMD EPYC), summing to 3.2 min.", "BoltzTraP2, band interpolation and Boltzmann transport, 4 runs (12 atoms, 7 bands): from 3 s (75 irreducible k-points) to 9 s (1,092 irreducible k-points) on 4 vCPUs (Intel Xeon), summing to 20 s.", "Together these used 53 vCPU-minutes."]}}